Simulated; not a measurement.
{"formula": "Li3PrP2", "space_group": "P-3m1", "property": "relaxed structure and formation energy", "method": {"name": "r²SCAN", "program": "our DFT code", "known_error": "On compounds of trivalent lanthanides with 4f in the core in our tests, it missed measured volumes by 1.5% and five formation enthalpies by 0.1 eV per atom on average. Its competing phases and elements may have used any of our builds. Put on one zero, their energies agreed within 0.13 meV per atom in nine of ten, but about one magnetic run in fifty ended in another state."}, "notes": ["A learned potential took the relaxation's first steps, and DFT finished it. No distortion of lower symmetry was looked for, except any that an order of spins or orbitals brings, so the crystal may be unstable against one.", "The hull is built from a list of measured and predicted phases of these elements, in the same method. Most of those were relaxed by a learned potential and then loosely by DFT, which in a few left the potential's cell as it was.", "A label such as Li1 counts that element's sites, in the structure's order.", "Our list of phases has no other structure of this formula, so none was compared.", "Pr is calculated as trivalent, with its 4f electrons held in the core, so their moment and levels are left out. Its PAW file is pslibrary's, regenerated with an added f projector that was set by agreement with VASP.", "Holding 4f in the core leaves false steps in formation energy from one lanthanide to the next. The energy above the hull mostly cancels these steps. A frozen 4f shell overstates the lanthanides' contraction. In our r²SCAN tests against measured cells, insulators' volumes were typically 2% too large with Pr or Nd and 1 to 2% too small with Dy to Tm, against 0.5% too large with Y, La or Lu."], "caution": "Some of these results are doubtful; see the notes after them.", "structure": {"cell": {"a": 4.203, "c": 6.831}, "sites": [["Li", "1a", 0, 0, 0], ["Li", "2d", "1/3", "2/3", 0.1404], ["Pr", "1b", 0, 0, 0.5], ["P", "2d", "1/3", "2/3", 0.7614]], "relaxed_in": "r²SCAN", "before_relaxation": {"source": "a calculated one, made by putting other elements into a structure from the Materials Project or the Crystallography Open Database and relaxing it with the learned potential PET-OMat", "space_group": "P-3m1", "cell": {"a": 4.198, "c": 6.805}, "sites": [["Li", "1a", 0, 0, 0], ["Li", "2d", "1/3", "2/3", 0.1424], ["Pr", "1b", 0, 0, 0.5], ["P", "2d", "1/3", "2/3", 0.7619]]}}, "values": {"formation_energy_eV_per_atom": -1.13, "energy_above_hull_meV_per_atom": 0, "band_gap_eV": 0.42, "gap_is_direct": false, "least_direct_gap_eV": 1.06, "density_g_per_cm3": 3.55, "volume_Å3_per_atom": 17.42, "magnetic_order_without_4f_moments": "none", "dimensions_of_bonding": 3, "is_polar": false, "nearest_neighbours_Å": {"Li–P": 2.52, "Li–Li": 2.61, "Pr–P": 3.01}, "neighbours": {"Li1": "6 Li at 2.61 Å, 6 P at 2.92 Å and 2 Pr at 3.42 Å", "Li2": "4 P (3 at 2.52 and 1 at 2.59 Å), 3 Li at 2.61 Å and 3 Pr at 3.45 Å [LiP₄ tetrahedron, angles 105 to 113°; 3 more Li at 3.09 Å]", "Pr": "6 P at 3.01 Å and 8 Li (2 at 3.42 and 6 at 3.45 Å) [PrP₆ octahedron]", "P": "7 Li (3 at 2.52, 1 at 2.59 and 3 at 2.92 Å) and 3 Pr at 3.01 Å"}, "lowest_mixture_of_other_formulas": [{"formula": "Li3P", "space_group": "P6_3/mmc", "share_of_atoms": 0.667, "formation_energy_eV_per_atom": -0.799, "structure_is_from": "the Materials Project"}, {"formula": "PrP", "space_group": "Fm-3m", "share_of_atoms": 0.333, "formation_energy_eV_per_atom": -1.764, "structure_is_from": "the Materials Project"}], "energy_above_that_mixture_meV_per_atom": -10}, "notes_on_the_results": {"notes": ["With a gap as narrow as this crystal's, r²SCAN can put the wrong valley lowest, as it does in Ge.", "Through its 6 P, Li1 shares faces with 6 Li and 2 Pr, edges with 6 Li, and corners with 6 Li (Li–P–Li 131°) and 12 Pr. Through its 4 P, Li2 shares faces with 3 Li, edges with 3 Li and 3 Pr, and corners with 9 Li (Li–P–Li 113 to 131°) and 6 Pr. Through its 6 P, Pr shares faces with 2 Li, edges with 6 Li and 6 Pr, and corners with 24 Li.", "The formation energy is relative to bcc Li, double hcp Pr and black P (measured enthalpies usually start from red P or else from white P, which lies higher).", "The relaxed crystal is itself among the listed phases, one built by analogy with a form of Li₃LaP₂.", "No moments survive from a start with parallel spins.", "The band gap is indirect, from Γ to L. The least direct gap lies at L.", "In r²SCAN, a gap as narrow as this crystal's is often half the real one, or less."]}, "run_times": {"relaxation_and_ground_state": ["The learned potential PET-OMat, first guess at the structure, which DFT may not use (6 atoms): 7 s on 4 vCPUs (Intel Xeon).", "Our DFT code, r²SCAN single point, 3 runs (6 atoms): from 8 s (576 k-points) to 10 s (144 k-points, spin-polarised) on 4 vCPUs (Intel Xeon), summing to 26 s.", "Our DFT code, r²SCAN relaxation (6 atoms, 240 k-points, 5 steps): 13 s on 4 vCPUs (Intel Xeon).", "Our DFT code, r²SCAN single point with band energies, 2 runs (6 atoms, 288 k-points): 8 s (bands at 27 k-points) and 13 s (bands at 174 k-points) on 4 vCPUs (Intel Xeon).", "Together these used 4.5 vCPU-minutes."]}}